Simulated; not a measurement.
{"formula": "LaWBO6", "space_group": "P2_1", "property": "refractive index and optical absorption", "method": {"name": "r²SCAN by independent particles, moved to HSE06's gap, without excitons, local fields, phonons or spin–orbit coupling", "program": "dft", "known_error": "In our tests on 54 crystals with direct gaps over 1.2 eV, it missed the refractive index measured below the gap by 3% on average, while Abbe numbers were about a quarter too high, and absorption near the edge was often only half the measured."}, "notes": ["If p, d or f levels of W form a band edge, spin–orbit coupling mixes them, which can brighten a weak or forbidden transition, though not one that parity forbids, and can shrink the spread between polarisations. r²SCAN misplaces the f levels of La, so the transitions from or to them are unreliable.", "The onsets share the error of HSE06's gap. In our tests on 35 oxides of early transition metals to which it gave over 4 eV, HSE06's gap was always wider than the measured one, mostly an edge of absorption, by 1.0 eV on average.", "The remaining notes are on the crystal's structure and ground state.", "In a wide-gap oxide of Ti, V, Nb, Ta, Mo or W, the gap in r²SCAN is typically 0 to 15% below the measured edge of absorption, by our tests."], "values": {"refractive_index_at_long_wavelengths": 1.96, "electronic_permittivity": 3.83, "refractive_index_at_589_nm": 1.99, "birefringence_at_long_wavelengths": 0.006, "birefringence_at_589_nm": 0.006, "abbe_number": 39, "onset_of_direct_absorption_at_1_per_μm_eV": 5.81, "onset_above_band_gap_eV": 0.32, "onset_of_direct_absorption_at_10_per_μm_eV": 6.17, "direct_absorption_at_589_nm_per_μm": 0, "efficiency_of_an_ideal_solar_cell_0.5_μm_thick_by_direct_absorption_percent": 0.0}, "structure": {"cell": {"a": 6.033, "b": 4.103, "c": 9.465, "beta": 99.82}, "sites": [["La", "2a", 0.1425, 0, 0.1981], ["W", "2a", 0.2878, 0.9366, 0.6449], ["B", "2a", 0.3838, 0.4169, 0.0015], ["O", "2a", 0.0596, 0.0123, 0.7455], ["O", "2a", 0.1756, 0.5175, 0.0043], ["O", "2a", 0.2322, 0.0145, 0.4586], ["O", "2a", 0.2812, 0.5054, 0.6591], ["O", "2a", 0.4273, 0.5183, 0.2691], ["O", "2a", 0.436, 0.0917, 0.0331]], "relaxed_in": "r²SCAN", "starting_structure": "a calculated one from the Materials Project"}, "ground_state": {"method": "r²SCAN", "program": "dft", "energy_above_hull_meV_per_atom": 3, "magnetic_order": "none"}, "notes_on_the_results": {"notes": ["Every transition is moved up by 1.08 eV, which makes the least direct gap 5.79 eV, as in HSE06. The band gap in HSE06 is 5.49 eV, and without phonons nothing is absorbed between the two.", "The transition across r²SCAN's least direct gap, at Γ, is weak: its Kane energy 2|p|²/m is 0.28 eV, as a mean over polarisations. Several states lie at each end, and the Kane energy is summed over those at one end. The first transition at that point whose mean Kane energy is 1 eV or more lies 0.46 eV higher.", "Some polarisation reaches 1 per μm at 5.79 eV, and at 5.98 eV all of them do, a spread of 0.18 eV. The first polarisation lies at 27° from c and the last along b, 90° apart.", "Up to 13 eV, the mean ε₂, smoothed, has peaks of 6.7 at 6.5 eV, 4.5 at 7.1 eV, 5.1 at 8.9 eV and 4.9 at 11.2 eV.", "Spin–orbit coupling, which is left out, narrows the band gap by 0.06 eV, but hardly changes the least direct one."]}, "run_times": {"this_property": ["HSE06 single point with band energies (18 atoms, 30 k-points, bands at 8 k-points): 22 s on 16 vCPUs (AMD EPYC).", "r²SCAN single point with independent-particle optics, 2 runs (18 atoms, 72 k-points): 42 s (1 k-point for the optics, 67 empty bands) and 10 min (86 empty bands) on 4 vCPUs (AMD EPYC).", "Together these used 50 vCPU-minutes."]}}